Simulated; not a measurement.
{"formula": "ZrMoMn4", "space_group": "F-43m", "property": "magnetocrystalline anisotropy and orbital moments", "method": {"name": "r²SCAN with spin–orbit coupling, in the projected form, by second variation, summed by tetrahedra, without the spins' canting", "program": "dft", "known_error": "On 20 ferromagnetic metals in our tests, given their measured structures and orders, it had the measured easy direction for 16 and the anisotropy constant within a factor of two for 10, but another order can reverse its sign. r²SCAN has no unique form for spins that can tilt. On 60 random magnets with small cells, in the DFT code but with smearing, older PAW data and coarser k-meshes, the spin–orbit part in its multicollinear form, which we trust less, differed from the projected form's by a median of 21%, and had the other sign for 6."}, "notes": ["The anisotropy is for 0 K, and includes the dipolar energy. We haven't tested the orbital moments against measurements.", "The remaining notes are on the crystal's structure and ground state.", "r²SCAN can give a metal moments that are too large, or that the real one lacks, and can choose the wrong order.", "r²SCAN's large moments on Mn made several metals' volumes over 5% too large in our tests."], "caution": "The crystal's structure or ground state is in some doubt; see the notes after the results.", "values": {"anisotropy_constant_MJ_per_m3": 1.46, "anisotropy_energy_meV_per_magnetic_atom": 0.21, "easy_axis": "b", "hard_axis": "a", "direction_is_clear_of_the_k_point_error": true, "orbital_moments_μB": {"spins along b": {"Mn": 0.008}, "spins along c": {"Mn": 0.004}}}, "structure": {"cell": {"a": 7.142}, "sites": [["Zr", "4a", 0, 0, 0], ["Mo", "4c", 0.25, 0.25, 0.25], ["Mn", "16e", 0.6247, 0.6247, 0.6247]], "relaxed_in": "r²SCAN", "starting_structure": "a calculated one from the Alexandria database"}, "ground_state": {"method": "r²SCAN", "program": "dft", "energy_above_hull_meV_per_atom": 90, "magnetic_order": "antiferromagnetic"}, "notes_on_the_results": {"notes": ["In the calculated order, spins are opposed in 2/3 of the Mn–Mn pairs at 2.53 Å. The real crystal's pattern can be another.", "Spin–orbit coupling is added to the collinear state by second variation. In r²SCAN the spin moments within atomic spheres are Mn ±3.21 μB.", "The easiest direction is b. Spins along c cost 0.208 meV per magnetic atom more, and along a, the hardest, 0.252. The barrier between the first two is K = 1.46 MJ/m³, to within about 0.04 from the k-points and how they are summed. The order has less symmetry than the crystal, and this is for the domain whose spins are reversed by the shortest step along [011] and kept by that along [110].", "In meV per magnetic atom, the energy along c less that along b is made of +0.239 from spin–orbit coupling in second variation with smearing, +0.012 from removing the smearing and −0.043 from the dipolar fields between the atoms (without a sample's shape). Half the change in each element's spin–orbit energy is Zr −0.015, Mo +0.224, Mn +0.036. That splits what two elements cause together equally between them, and would add up to the first part if second order were exact.", "Orbital moments are means over a site's atoms, projected on orthogonalised (Löwdin) atomic orbitals, in second variation, and positive where parallel to the atom's spin.", "The dipolar part is summed over the spin density of the run without spin–orbit coupling. It leaves out each atom's field on itself, taking an atom to be all the points that lie nearest to it.", "In its projected form, r²SCAN sees the spin density only along the direction that is being tested, so a tilt of the spins away from that direction has no exchange field. Symmetry lets the spins cant when they lie along some of these directions. The projected form leaves out the energy of that canting, which can exceed the whole anisotropy, and reverse its sign.", "The finest k-mesh has 1,728 points. The directions' energies are summed on it by tetrahedra, which have no smearing but converge more slowly with the k-mesh. The density, the spin and orbital moments and the elements' shares have a Gaussian smearing of 0.1 eV. The PAW data and the cutoff, of 528 eV, are the defaults of the DFT code.", "The remaining notes are on the crystal's structure and ground state.", "In its magnetic order, a distortion strains the crystal by up to 1.1% and shifts atoms by up to 0.05 Å, which is averaged out in the structure that is given."]}, "run_times": {"this_property": ["r²SCAN single point (12 atoms, 216 k-points, spin-polarised): 42 s on 4 vCPUs (Intel Xeon).", "NumPy and SciPy, dipolar sum over the spin density: 5 s on 4 vCPUs (Intel Xeon).", "r²SCAN single point with force-theorem magnetic anisotropy, continued from the converged state (12 atoms, 216 k-points, 1,728-point k-mesh for the non-self-consistent bands, spin-polarised): 8.1 min on 4 vCPUs (Intel Xeon).", "Together these used 36 vCPU-minutes."]}}